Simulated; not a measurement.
{"series": "dissociative adsorption, as the site changes (reaction: PH₃(g) → PH₂* + H*; crystal: GaAs; face: (001)-β2(2×4); cover of the other sites: none)", "what_changes": "the site", "about": "These values are gathered from the members' own records, and the series may have further members that aren't given here. A pair of members is compared in the methods that have both. The methods disagree on it if two put it in opposite orders, each by more than any stated margin, and it's otherwise too close to tell if one is within that margin. Signs are counted likewise. A percentage is null where the mean size is within the margin. Agreement between methods doesn't show that they're right.", "quantities": [{"quantity": "the barrier from the lowest earlier minimum on the surface to the saddle, in eV", "methods_and_checks": ["Plane-wave PAW DFT on slabs in the DFT code, with no zero-point terms. A learned potential proposed the structures, r²SCAN+rVV10 converged them, and any other method is a single point on those. This sort of step missed our check against measurements. Against 3 measured activation energies of hydrides' and HCl's sticking on Si(001) and Ge(001), with zero-point terms added and the lowest of our mechanisms for each, r²SCAN+rVV10 was off by 0.33 eV on average (98% of their mean size), and too low in each. On the same structures the error was 0.26 eV (77%) in HSE06-D3(BJ), 0.21 eV (62%) in rev-vdW-DF2, 0.19 eV (57%) in RPBE. An apparent activation energy of sticking is only a rough measure of the saddle's energy from the gas. RPBE has no dispersion term, so can put a state that dispersion binds, as it does a large adsorbed molecule, far too high. The methods' agreement is therefore also counted without it."], "members": [{"member": "at a threefold atom at the trench's edge and the dimer atom that it bears (bare Ga and bare As)", "r²SCAN+rVV10": 1.21, "HSE06-D3(BJ)": 1.28, "rev-vdW-DF2": 1.18, "RPBE": 1.11, "ωB97M-V": 1.52}, {"member": "at the two atoms of one dimer (bare As and bare As)", "note": "Its own record lists a doubt. ", "r²SCAN+rVV10": 1.6, "HSE06-D3(BJ)": 1.63, "rev-vdW-DF2": 1.42, "RPBE": 1.42, "ωB97M-V": 1.84}], "agreement": {"margin": 0.03, "all methods but RPBE": {"on_each_member's_sign": {"agree": 2, "disagree": 0}, "on_each_pair's_order": {"agree": 1, "disagree": 0}}, "all methods": {"on_each_member's_sign": {"agree": 2, "disagree": 0}, "on_each_pair's_order": {"agree": 1, "disagree": 0}}, "HSE06-D3(BJ) against r²SCAN+rVV10": {"on_each_member's_sign": {"agree": 2, "disagree": 0}, "on_each_pair's_order": {"agree": 1, "disagree": 0}, "mean_difference": 0.05, "mean_absolute_difference_as_percent_of_the_mean_size": 3.6, "mean_absolute_difference_in_changes_between_members_as_percent_of_their_mean_size": 10.3}, "rev-vdW-DF2 against r²SCAN+rVV10": {"on_each_member's_sign": {"agree": 2, "disagree": 0}, "on_each_pair's_order": {"agree": 1, "disagree": 0}, "mean_difference": -0.105, "mean_absolute_difference_as_percent_of_the_mean_size": 7.5, "mean_absolute_difference_in_changes_between_members_as_percent_of_their_mean_size": 38.5}, "ωB97M-V against r²SCAN+rVV10": {"on_each_member's_sign": {"agree": 2, "disagree": 0}, "on_each_pair's_order": {"agree": 1, "disagree": 0}, "mean_difference": 0.275, "mean_absolute_difference_as_percent_of_the_mean_size": 19.6, "mean_absolute_difference_in_changes_between_members_as_percent_of_their_mean_size": 17.9}, "RPBE against r²SCAN+rVV10": {"on_each_member's_sign": {"agree": 2, "disagree": 0}, "on_each_pair's_order": {"agree": 1, "disagree": 0}, "mean_difference": -0.14, "mean_absolute_difference_as_percent_of_the_mean_size": 10.0, "mean_absolute_difference_in_changes_between_members_as_percent_of_their_mean_size": 20.5}}}, {"quantity": "the largest rise on the whole way from the reactants to the products, any desorption included, in eV", "methods_and_checks": ["Plane-wave PAW DFT on slabs in the DFT code, with no zero-point terms. A learned potential proposed the structures, r²SCAN+rVV10 converged them, and any other method is a single point on those. This sort of step missed our check against measurements. Against 3 measured activation energies of hydrides' and HCl's sticking on Si(001) and Ge(001), with zero-point terms added and the lowest of our mechanisms for each, r²SCAN+rVV10 was off by 0.33 eV on average (98% of their mean size), and too low in each. On the same structures the error was 0.26 eV (77%) in HSE06-D3(BJ), 0.21 eV (62%) in rev-vdW-DF2, 0.19 eV (57%) in RPBE. An apparent activation energy of sticking is only a rough measure of the saddle's energy from the gas. RPBE has no dispersion term, so can put a state that dispersion binds, as it does a large adsorbed molecule, far too high. The methods' agreement is therefore also counted without it."], "members": [{"member": "at a threefold atom at the trench's edge and the dimer atom that it bears (bare Ga and bare As)", "r²SCAN+rVV10": 1.21, "HSE06-D3(BJ)": 1.28, "rev-vdW-DF2": 1.18, "RPBE": 1.11, "ωB97M-V": 1.52}, {"member": "at the two atoms of one dimer (bare As and bare As)", "note": "Its own record lists a doubt. ", "r²SCAN+rVV10": 1.6, "HSE06-D3(BJ)": 1.63, "rev-vdW-DF2": 1.42, "RPBE": 1.42, "ωB97M-V": 1.84}], "agreement": {"margin": 0.03, "all methods but RPBE": {"on_each_member's_sign": {"agree": 2, "disagree": 0}, "on_each_pair's_order": {"agree": 1, "disagree": 0}}, "all methods": {"on_each_member's_sign": {"agree": 2, "disagree": 0}, "on_each_pair's_order": {"agree": 1, "disagree": 0}}, "HSE06-D3(BJ) against r²SCAN+rVV10": {"on_each_member's_sign": {"agree": 2, "disagree": 0}, "on_each_pair's_order": {"agree": 1, "disagree": 0}, "mean_difference": 0.05, "mean_absolute_difference_as_percent_of_the_mean_size": 3.6, "mean_absolute_difference_in_changes_between_members_as_percent_of_their_mean_size": 10.3}, "rev-vdW-DF2 against r²SCAN+rVV10": {"on_each_member's_sign": {"agree": 2, "disagree": 0}, "on_each_pair's_order": {"agree": 1, "disagree": 0}, "mean_difference": -0.105, "mean_absolute_difference_as_percent_of_the_mean_size": 7.5, "mean_absolute_difference_in_changes_between_members_as_percent_of_their_mean_size": 38.5}, "ωB97M-V against r²SCAN+rVV10": {"on_each_member's_sign": {"agree": 2, "disagree": 0}, "on_each_pair's_order": {"agree": 1, "disagree": 0}, "mean_difference": 0.275, "mean_absolute_difference_as_percent_of_the_mean_size": 19.6, "mean_absolute_difference_in_changes_between_members_as_percent_of_their_mean_size": 17.9}, "RPBE against r²SCAN+rVV10": {"on_each_member's_sign": {"agree": 2, "disagree": 0}, "on_each_pair's_order": {"agree": 1, "disagree": 0}, "mean_difference": -0.14, "mean_absolute_difference_as_percent_of_the_mean_size": 10.0, "mean_absolute_difference_in_changes_between_members_as_percent_of_their_mean_size": 20.5}}}, {"quantity": "the saddle's energy from the gas, in eV", "methods_and_checks": ["Plane-wave PAW DFT on slabs in the DFT code, with no zero-point terms. A learned potential proposed the structures, r²SCAN+rVV10 converged them, and any other method is a single point on those. This sort of step missed our check against measurements. Against 3 measured activation energies of hydrides' and HCl's sticking on Si(001) and Ge(001), with zero-point terms added and the lowest of our mechanisms for each, r²SCAN+rVV10 was off by 0.33 eV on average (98% of their mean size), and too low in each. On the same structures the error was 0.26 eV (77%) in HSE06-D3(BJ), 0.21 eV (62%) in rev-vdW-DF2, 0.19 eV (57%) in RPBE. An apparent activation energy of sticking is only a rough measure of the saddle's energy from the gas. RPBE has no dispersion term, so can put a state that dispersion binds, as it does a large adsorbed molecule, far too high. The methods' agreement is therefore also counted without it."], "members": [{"member": "at a threefold atom at the trench's edge and the dimer atom that it bears (bare Ga and bare As)", "r²SCAN+rVV10": 0.38, "HSE06-D3(BJ)": 0.31, "rev-vdW-DF2": 0.52, "RPBE": 0.92, "ωB97M-V": 0.72}, {"member": "at the two atoms of one dimer (bare As and bare As)", "note": "Its own record lists a doubt. ", "r²SCAN+rVV10": 0.8, "HSE06-D3(BJ)": 0.7, "rev-vdW-DF2": 0.8, "RPBE": 1.27, "ωB97M-V": 1.06}], "agreement": {"margin": 0.03, "all methods but RPBE": {"on_each_member's_sign": {"agree": 2, "disagree": 0}, "on_each_pair's_order": {"agree": 1, "disagree": 0}}, "all methods": {"on_each_member's_sign": {"agree": 2, "disagree": 0}, "on_each_pair's_order": {"agree": 1, "disagree": 0}}, "HSE06-D3(BJ) against r²SCAN+rVV10": {"on_each_member's_sign": {"agree": 2, "disagree": 0}, "on_each_pair's_order": {"agree": 1, "disagree": 0}, "mean_difference": -0.085, "mean_absolute_difference_as_percent_of_the_mean_size": 14.4, "mean_absolute_difference_in_changes_between_members_as_percent_of_their_mean_size": 7.1}, "rev-vdW-DF2 against r²SCAN+rVV10": {"on_each_member's_sign": {"agree": 2, "disagree": 0}, "on_each_pair's_order": {"agree": 1, "disagree": 0}, "mean_difference": 0.07, "mean_absolute_difference_as_percent_of_the_mean_size": 11.9, "mean_absolute_difference_in_changes_between_members_as_percent_of_their_mean_size": 33.3}, "ωB97M-V against r²SCAN+rVV10": {"on_each_member's_sign": {"agree": 2, "disagree": 0}, "on_each_pair's_order": {"agree": 1, "disagree": 0}, "mean_difference": 0.3, "mean_absolute_difference_as_percent_of_the_mean_size": 50.8, "mean_absolute_difference_in_changes_between_members_as_percent_of_their_mean_size": 19.0}, "RPBE against r²SCAN+rVV10": {"on_each_member's_sign": {"agree": 2, "disagree": 0}, "on_each_pair's_order": {"agree": 1, "disagree": 0}, "mean_difference": 0.505, "mean_absolute_difference_as_percent_of_the_mean_size": 85.6, "mean_absolute_difference_in_changes_between_members_as_percent_of_their_mean_size": 16.7}}}, {"quantity": "the adsorption energy, in eV", "methods_and_checks": ["Plane-wave PAW DFT on slabs in the DFT code, with no zero-point terms. A learned potential proposed the structures, r²SCAN+rVV10 converged them, and any other method is a single point on those. This sort of step missed our check against measurements. Against 3 measured activation energies of hydrides' and HCl's sticking on Si(001) and Ge(001), with zero-point terms added and the lowest of our mechanisms for each, r²SCAN+rVV10 was off by 0.33 eV on average (98% of their mean size), and too low in each. On the same structures the error was 0.26 eV (77%) in HSE06-D3(BJ), 0.21 eV (62%) in rev-vdW-DF2, 0.19 eV (57%) in RPBE. An apparent activation energy of sticking is only a rough measure of the saddle's energy from the gas. RPBE has no dispersion term, so can put a state that dispersion binds, as it does a large adsorbed molecule, far too high. The methods' agreement is therefore also counted without it."], "members": [{"member": "at a threefold atom at the trench's edge and the dimer atom that it bears (bare Ga and bare As)", "r²SCAN+rVV10": -0.83, "HSE06-D3(BJ)": -0.97, "rev-vdW-DF2": -0.66, "RPBE": -0.19, "ωB97M-V": -0.8}, {"member": "at the two atoms of one dimer (bare As and bare As)", "note": "Its own record lists a doubt. ", "r²SCAN+rVV10": -0.81, "HSE06-D3(BJ)": -0.93, "rev-vdW-DF2": -0.62, "RPBE": -0.15, "ωB97M-V": -0.77}], "agreement": {"margin": 0.03, "all methods but RPBE": {"on_each_member's_sign": {"agree": 2, "disagree": 0}, "on_each_pair's_order": {"agree": 0, "disagree": 0, "too_close_to_tell": 1}}, "all methods": {"on_each_member's_sign": {"agree": 2, "disagree": 0}, "on_each_pair's_order": {"agree": 0, "disagree": 0, "too_close_to_tell": 1}}, "HSE06-D3(BJ) against r²SCAN+rVV10": {"on_each_member's_sign": {"agree": 2, "disagree": 0}, "on_each_pair's_order": {"agree": 0, "disagree": 0, "too_close_to_tell": 1}, "mean_difference": -0.13, "mean_absolute_difference_as_percent_of_the_mean_size": 15.9, "mean_absolute_difference_in_changes_between_members_as_percent_of_their_mean_size": null}, "rev-vdW-DF2 against r²SCAN+rVV10": {"on_each_member's_sign": {"agree": 2, "disagree": 0}, "on_each_pair's_order": {"agree": 0, "disagree": 0, "too_close_to_tell": 1}, "mean_difference": 0.18, "mean_absolute_difference_as_percent_of_the_mean_size": 22.0, "mean_absolute_difference_in_changes_between_members_as_percent_of_their_mean_size": null}, "ωB97M-V against r²SCAN+rVV10": {"on_each_member's_sign": {"agree": 2, "disagree": 0}, "on_each_pair's_order": {"agree": 0, "disagree": 0, "too_close_to_tell": 1}, "mean_difference": 0.035, "mean_absolute_difference_as_percent_of_the_mean_size": 4.3, "mean_absolute_difference_in_changes_between_members_as_percent_of_their_mean_size": null}, "RPBE against r²SCAN+rVV10": {"on_each_member's_sign": {"agree": 2, "disagree": 0}, "on_each_pair's_order": {"agree": 0, "disagree": 0, "too_close_to_tell": 1}, "mean_difference": 0.65, "mean_absolute_difference_as_percent_of_the_mean_size": 79.3, "mean_absolute_difference_in_changes_between_members_as_percent_of_their_mean_size": null}}}, {"quantity": "the reaction energy, in eV", "methods_and_checks": ["Plane-wave PAW DFT on slabs in the DFT code, with no zero-point terms. A learned potential proposed the structures, r²SCAN+rVV10 converged them, and any other method is a single point on those. This sort of step missed our check against measurements. Against 3 measured activation energies of hydrides' and HCl's sticking on Si(001) and Ge(001), with zero-point terms added and the lowest of our mechanisms for each, r²SCAN+rVV10 was off by 0.33 eV on average (98% of their mean size), and too low in each. On the same structures the error was 0.26 eV (77%) in HSE06-D3(BJ), 0.21 eV (62%) in rev-vdW-DF2, 0.19 eV (57%) in RPBE. An apparent activation energy of sticking is only a rough measure of the saddle's energy from the gas. RPBE has no dispersion term, so can put a state that dispersion binds, as it does a large adsorbed molecule, far too high. The methods' agreement is therefore also counted without it."], "members": [{"member": "at a threefold atom at the trench's edge and the dimer atom that it bears (bare Ga and bare As)", "r²SCAN+rVV10": -0.77, "HSE06-D3(BJ)": -0.94, "rev-vdW-DF2": -0.56, "RPBE": -0.13, "ωB97M-V": -0.83}, {"member": "at the two atoms of one dimer (bare As and bare As)", "note": "Its own record lists a doubt. ", "r²SCAN+rVV10": -0.42, "HSE06-D3(BJ)": -0.6, "rev-vdW-DF2": -0.28, "RPBE": 0.3, "ωB97M-V": -0.5}], "agreement": {"margin": 0.03, "all methods but RPBE": {"on_each_member's_sign": {"agree": 2, "disagree": 0}, "on_each_pair's_order": {"agree": 1, "disagree": 0}}, "all methods": {"on_each_member's_sign": {"agree": 1, "disagree": 1}, "on_each_pair's_order": {"agree": 1, "disagree": 0}}, "HSE06-D3(BJ) against r²SCAN+rVV10": {"on_each_member's_sign": {"agree": 2, "disagree": 0}, "on_each_pair's_order": {"agree": 1, "disagree": 0}, "mean_difference": -0.175, "mean_absolute_difference_as_percent_of_the_mean_size": 29.4, "mean_absolute_difference_in_changes_between_members_as_percent_of_their_mean_size": 2.9}, "rev-vdW-DF2 against r²SCAN+rVV10": {"on_each_member's_sign": {"agree": 2, "disagree": 0}, "on_each_pair's_order": {"agree": 1, "disagree": 0}, "mean_difference": 0.175, "mean_absolute_difference_as_percent_of_the_mean_size": 29.4, "mean_absolute_difference_in_changes_between_members_as_percent_of_their_mean_size": 20.0}, "ωB97M-V against r²SCAN+rVV10": {"on_each_member's_sign": {"agree": 2, "disagree": 0}, "on_each_pair's_order": {"agree": 1, "disagree": 0}, "mean_difference": -0.07, "mean_absolute_difference_as_percent_of_the_mean_size": 11.8, "mean_absolute_difference_in_changes_between_members_as_percent_of_their_mean_size": 5.7}, "RPBE against r²SCAN+rVV10": {"on_each_member's_sign": {"agree": 1, "disagree": 1}, "on_each_pair's_order": {"agree": 1, "disagree": 0}, "mean_difference": 0.68, "mean_absolute_difference_as_percent_of_the_mean_size": 114.3, "mean_absolute_difference_in_changes_between_members_as_percent_of_their_mean_size": 22.9}}}]}